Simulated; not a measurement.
{"formula": "Mg3Al2Si3O12", "space_group": "Ia-3d", "property": "the optical frequencies, with the atoms that move in each", "method": {"name": "lattice dynamics at Γ, starting from the crystal as relaxed in r²SCAN", "program": "our DFT code", "run_in": "r²SCAN", "as_run": ["Our DFT code calculated the vibrations at Γ by perturbation theory in r²SCAN, for the relaxed crystal."], "in_general": "The harmonic frequencies at the zone centre of the primitive cell are calculated in the ground state's own method and magnetic order, for a metal or an insulator. They leave out the longitudinal shift, anharmonicity and the rest of the zone, so they can't show that a crystal is stable. Against 15 or more crystals' measurements, r²SCAN's and HSE06's highest frequency was typically 2 or 3% off, more if soft. Our DFT code gives the force constants, or VASP the forces on displaced atoms, from which our own scripts take them. The scripts impose the crystal's symmetry and the acoustic sum rule, and find the modes."}, "notes": ["Our DFT code calculated the vibrations at Γ by perturbation theory in r²SCAN, for the relaxed crystal."], "structure": {"cell": {"a": 11.449}, "sites": [["Mg", "24c", 0.125, 0, 0.25], ["Al", "16a", 0, 0, 0], ["Si", "24d", 0.375, 0, 0.25], ["O", "96h", 0.033, 0.5506, 0.3467]], "relaxed_in": "r²SCAN", "starting_structure": "a measured one from the Crystallography Open Database"}, "values": {"lowest_optical_vibration_at_Γ_in_cm⁻¹": 120, "highest_vibration_at_Γ_without_the_longitudinal_shift_in_cm⁻¹": 1068}, "notes_on_the_results": {"notes": ["Optical vibrations at Γ in cm⁻¹, each with the element that has the largest share of its kinetic energy: 120 (×3, 80% Mg), 128 (×3, 73% Mg), 131 (×3, 93% Mg), 140 (74% O), 140 (×3, 58% O), 162 (×3, 91% Mg), 171 (×3, 63% Mg), 179 (×3, 77% O), 191 (×3, 79% Mg), 202 (×3, 56% O), 210 (×3, 46% Mg), 210 (×2, 58% O), 210 (×3, 64% O), 210 (×2, 43% Mg), 218 (×3, 60% O), 224 (×3, 47% O), 237 (57% Mg), 260 (×3, 45% O), 267 (×3, 82% O), 268 (×3, 82% Mg), 280 (×3, 85% O), 290 (×3, 42% O), 290 (×3, 64% O), 299 (×2, 73% Mg), 310 (68% O), 311 (84% Mg), 311 (×2, 98% O), 313 (55% O), 322 (×3, 64% O), 326 (×3, 86% Mg), 336 (×3, 43% Mg), 337 (×3, 57% O), 341 (×2, 59% O), 345 (×3, 63% O), 345 (×3, 74% O), 347 (×3, 82% O), 349 (×2, 67% O), 353 (×3, 73% O), 364 (100% O), 375 (×2, 78% O), 376 (54% O), 378 (×2, 84% O), 382 (×3, 87% O), 382 (×3, 60% O), 385 (×3, 77% O), 394 (86% O), 404 (×3, 65% O), 422 (×3, 44% Al), 431 (×2, 50% O), 445 (80% O), 453 (×3, 60% O), 455 (×3, 59% Al), 466 (66% O), 476 (×3, 87% O), 477 (×3, 92% O), 491 (×3, 89% O), 503 (×3, 75% O), 504 (×3, 76% O), 505 (×2, 54% O), 512 (×3, 73% O), 517 (70% Al), 522 (×2, 98% O), 533 (×3, 49% Al), 539 (×3, 44% O), 554 (×2, 78% O), 561 (100% O), 576 (×3, 86% O), 582 (×3, 46% O), 583 (63% O), 598 (×3, 91% O), 629 (×2, 74% O), 635 (×3, 68% O), 646 (×3, 80% O), 647 (×3, 63% O), 659 (×2, 61% O), 669 (×3, 60% O), 712 (67% O), 859 (×3, 63% O), 868 (×2, 100% O), 875 (×3, 58% O), 877 (×3, 60% O), 878 (×3, 79% O), 888 (×3, 94% O), 907 (×3, 62% O), 907 (×3, 58% O), 911 (98% O), 912 (×2, 91% O), 917 (×3, 65% O), 927 (100% O), 943 (×2, 56% O), 945 (×2, 54% O), 958 (×3, 70% O), 977 (×3, 68% O), 977 (×3, 60% O), 1033 (65% O), 1049 (58% O), 1068 (×3, 62% O). In a polar crystal these are the transverse frequencies.", "Each element's frequency in cm⁻¹, if one of its atoms moved in every primitive cell, all in step, with the other atoms held, as a root mean square over sites and directions: Mg 263, Al 463, Si 669 and O 582. The root mean square of all the frequencies at Γ, with the three acoustic ones as zero, is 550 cm⁻¹."]}, "run_times": {"this_calculation": ["Our DFT code, r²SCAN DFPT Γ-point phonons with their ground state (80 atoms, 3×3×3 k-mesh): 1.9 min on 16 vCPUs (AMD EPYC)."]}}